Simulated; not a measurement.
{"formula": "Na3GaF6", "space_group": "P2_1/c", "property": "band gap", "method": {"name": "HSE06, without phonons or spin–orbit coupling, but for the values that name the coupling", "program": "dft"}, "notes": ["Coordinates of k are in the reciprocal axes of the conventional cell."], "values": {"band_gap_eV": 8.6, "gap_type": "indirect", "valence_top_at": "zone-boundary point k = (0.5, 0, 0)", "conduction_bottom_at": "Γ", "least_direct_gap_eV": 8.66, "least_direct_gap_at": "Γ", "band_gap_with_spin_orbit_eV": 8.59}, "structure": {"cell": {"a": 5.418, "b": 5.68, "c": 9.478, "beta": 124.32}, "sites": [["Na", "2a", 0, 0, 0], ["Na", "4e", 0.2255, 0.0613, 0.7449], ["Ga", "2d", 0.5, 0, 0.5], ["F", "4e", 0.1636, 0.1774, 0.4479], ["F", "4e", 0.2608, 0.7232, 0.4281], ["F", "4e", 0.3928, 0.0547, 0.2745]], "relaxed_in": "r²SCAN", "starting_structure": "a calculated one from the Open Quantum Materials Database"}, "ground_state": {"method": "r²SCAN", "program": "dft", "energy_above_hull_meV_per_atom": 0, "band_gap_eV": 7.16, "magnetic_order": "none"}, "notes_on_the_results": {"notes": ["The gap with spin–orbit coupling is HSE06's, less the 0.01 eV that the coupling takes from the gap in r²SCAN on this structure."], "on_the_method": {"known_error": "In our tests on 19 halides to which it gave over 6 eV, HSE06 was 2 eV narrower than the measured gap on average."}}, "run_times": {"this_property": ["HSE06 single point with band energies (20 atoms, 24 k-points, bands at 4 k-points): 27 s on 16 vCPUs (AMD EPYC).", "r²SCAN+SOC single point with band energies (20 atoms, 36 k-points, with a search for the band edges over many further k-points): 16 s on 16 vCPUs (AMD EPYC).", "Together these used 11 vCPU-minutes.", "Of these, the runs added for a study of the band edges with spin–orbit coupling (methods run: r²SCAN+SOC) used 4.3 vCPU-minutes.", "A calculation may also rest on runs that weren't added for it."]}}